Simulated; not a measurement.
{"formula": "CaAlSiO4(OH)", "space_group": "P2_12_12_1", "property": "orbital make-up of the electronic states", "method": {"name": "r²SCAN, with Löwdin's projections of the states", "program": "our DFT code", "known_error": "In our tests on 61 crystals, our DFT code and VASP agreed within 0.05 eV on a centre and 1 point on a share nine times in ten, but another choice of orbitals often changes a share by 10 to 60% of itself, and typically moves a centre by 0.1 eV, or by 0.3 for an early metal's d and 0.7 for a metal's p."}, "notes": ["Our DFT code projects the states on free atoms' orbitals, made orthogonal by Löwdin's method, and our own script averages over energy, so counts and shares are approximate.", "A shell's centre is the mean energy of the middle 80% of its filled states, over all its element's atoms, and its marks are the means around their 10% and 90% points. Its count includes its share of the bonds, so a formally empty shell has one too.", "What a shell has below the lowest energy that is counted, as in the 2s bands of N, O and F, is left out, so its count can be short.", "Energies are from the valence-band top, and states are counted down to −12 eV. A shell may have gaps between its marks, so its centre is a mean and needn't be a level. Weight in a distant band can pull a mark far out, and the centre too.", "The shares of the highest filled and the lowest empty state are means over any states that are degenerate with them. Those within 0.3 eV can differ, since a flatter band nearby can outweigh that state.", "The empty d shell of Ca is projected on for the shares, and not for the counts.", "The d shell of Ca is wide enough to take in part of the neighbours' states, so its weight in the filled states can be too high.", "The remaining notes are on the crystal's structure and ground state.", "The gap in r²SCAN is typically 20 to 30% too narrow, by our tests."], "caution": "Some of these results are doubtful; see the notes after them.", "values": {"filled_shells": {"Al 3p": {"electrons_per_atom": 0.7, "centre_eV": -4.36, "lower_mark_eV": -7.0, "upper_mark_eV": -2.3}, "H 1s": {"electrons_per_atom": 0.4, "centre_eV": -6.64, "lower_mark_eV": -7.7, "upper_mark_eV": -4.5}, "Si 3p": {"electrons_per_atom": 0.9, "centre_eV": -3.96, "lower_mark_eV": -5.8, "upper_mark_eV": -2.1}, "O 2p": {"electrons_per_atom": 5.2, "centre_eV": -2.59, "lower_mark_eV": -5.9, "upper_mark_eV": -0.5}}, "shares_within_0.3_eV_of_the_valence_band_top_percent": {"O 2p": 96, "Ca 3d": 2, "the rest": 2}, "shares_within_0.3_eV_of_the_conduction_band_bottom_percent": {"O 2p": 3, "H 1s": 3, "Ca 3d": 2, "Si 3p": 1, "Al 3p": 1, "the rest": 90}, "shares_of_the_highest_filled_state_percent": {"O 2p": 97, "Ca 3d": 1, "the rest": 1}, "shares_of_the_lowest_empty_state_percent": {"H 1s": 3, "Ca 3d": 1, "O 2p": 1, "Si 3p": 1, "the rest": 94}}, "structure": {"cell": {"a": 5.68, "b": 7.048, "c": 8.529}, "sites": [["Ca", "4a", 0.0297, 0.1376, 0.3361], ["Al", "4a", 0.243, 0.2612, 0.9951], ["H", "4a", 0.0189, 0.9777, 0.0081], ["Si", "4a", 0.0124, 0.6192, 0.8099], ["O", "4a", 0.0046, 0.1039, 0.0652], ["O", "4a", 0.0101, 0.9286, 0.5715], ["O", "4a", 0.0726, 0.7878, 0.9316], ["O", "4a", 0.2322, 0.1475, 0.79], ["O", "4a", 0.2417, 0.6122, 0.6924]], "relaxed_in": "r²SCAN", "starting_structure": "a measured one from the Crystallography Open Database"}, "ground_state": {"method": "r²SCAN", "program": "our DFT code", "energy_above_hull_meV_per_atom": 0, "magnetic_order": "none"}, "notes_on_the_results": {"notes": ["The rest of the states lies in shells that aren't named, such as most elements' outer s, or in no orbital, as between the atoms. At the conduction-band bottom it is so large that the named shells are a poor description. Most metals' empty p shells aren't projected on, so their neighbours' counts and shares take in part of that weight."]}, "run_times": {"this_property": ["Our DFT code, r²SCAN single point with density of states, 2 runs (36 atoms, 60 k-points, 560-point k-mesh for the density of states): 74 to 96 s each on 16 vCPUs (AMD EPYC).", "Of these, the runs added for the analysis of the shells (methods run: r²SCAN) used 20 vCPU-minutes.", "Of these, the runs added for the analysis of the band edges (methods run: r²SCAN) used 26 vCPU-minutes.", "A calculation may also rest on runs that weren't added for it."]}}